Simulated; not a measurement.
{"molecule": "Zr(NMe2)(OH)", "what": "The cross section and rate for the ionisation of (dimethylamido)(hydroxo)zirconium by electrons, with its polarisability, in the gas", "formula": "C2H7NOZr", "ligands": {"NMe2": "dimethylamido", "OH": "hydroxo"}, "about": "Each species is calculated as one molecule in vacuum, in its lowest form found. Molecules are chosen to fill series, and some have never been made.", "series": ["The ions of M(NMe2)(OH), in the gas", "The ions of Zr(OH)X, in the gas", "The ions of Zr(NMe2)X, in the gas", "The ions of Zr(NMe2)ₙ(OH), in the gas", "The ions of Zr(NMe2)₂₋ₙ(OH)ₙ, in the gas", "The ions of Zr(NMe2)(OH)ₙ, in the gas"], "method": {"structure": "The lowest form found of the neutral, a singlet, from starts that the learned potential OrbMol-v2 proposed. It was relaxed in ωB97X-D3(BJ), in PySCF.", "cross_section": "The binary-encounter-Bethe (BEB) model of Kim and Rudd (Phys. Rev. A 50, 3954), a formula with no fitted constant, on the binding and kinetic energies of Hartree–Fock orbitals from PySCF 2.15.1. Those are in def2-TZVP. The level with the largest share (96%) of the orbital that ωB97X-D3(BJ)'s ion lacks is moved to ωB97M-V's vertical ionisation energy, as is any that lies above that, and the others keep Hartree–Fock's energies, which are often too deep. The rates depend strongly on those levels, so they're rougher than the peak. It's the total over all the ions that a collision gives, but leaves out excitation followed by autoionisation. Orbitals of like energies are listed together. Atoms beyond Ne have that basis uncontracted, and SBKJC core potentials, after Huo and Kim (Chem. Phys. Lett. 319, 576). Ionisation from those cores is left out.", "on_G₀W₀'s_levels": "The same sum, on ωB97X-D3(BJ)'s orbitals in that basis, with their binding energies from PySCF's G₀W₀ (density-fitted, by analytic continuation), and with no level moved. Each estimates a band of the photoelectron spectrum, without spin–orbit coupling, though beyond about 20 eV a real band often breaks up into satellites. Levels that DFT puts deeper than 40 eV only keep DFT's energies, and are marked so. A level's make-up is Löwdin's, in the free atoms' orbitals. Each spin has levels of its own, which only roughly stand for the ion's multiplets.", "dipole_and_polarisability": "ωB97M-V without its VV10 term, in PySCF, with all electrons in x2c-TZVPPall and diffuse functions. The polarisability is the electronic part alone, from the dipole in small static fields."}, "checks_against_measurements": ["On 1 measured peak cross section of a transition metal's compound, BEB on Hartree–Fock's levels is off by 0.30 Å² (2.0%), but that is too few to judge. BEB on G₀W₀'s levels is off by 9.7%.", "The rates, and the cross sections away from the peak, aren't checked.", "On 23 measured first photoelectron bands of transition metals' compounds (mostly closed shells), G₀W₀ is off by a mean of 0.25 eV (2.6%) and at most 0.7 eV, which passes the limit of 5% that was set beforehand. Their deeper levels aren't checked.", "On 16 measured polarisabilities (of hydrides, halides, three metallocenes and OsO4), ωB97M-V is off by a mean of 0.31 Å³ (3.6%), which passes the limit of 6% that was set beforehand, as do its trends. It had no case like this one, so this counts as unchecked."], "doubts": ["Some of these results are doubtful; see the notes after them."], "vertical_ionisation_energy_eV": {"ωB97M-V": 5.91, "PBE0-D3(BJ)": 5.86, "r²SCAN-D4": 5.83, "B2GP-PLYP-D3(BJ)": 5.88, "CCSD(T)": 6.02}, "Hartree–Fock_orbitals_[binding_eV,kinetic_eV,electrons]": [[6.1, 17.0, 1, "moved to the ionisation energy"], [7.2, 27.6, 1], [9.5, 38.4, 1], [9.7, 39.9, 1], [12.4, 44.9, 2], [13.5, 55.3, 3], [13.7, 54.0, 1], [14.2, 34.1, 2], [14.9, 27.6, 2], [16.4, 35.1, 2], [17.0, 26.1, 2], [17.1, 32.0, 2], [18.2, 51.1, 2], [22.6, 40.4, 2], [26.1, 36.8, 2], [31.9, 47.5, 2], [34.4, 72.8, 2], [39.8, 42.0, 1], [41.0, 40.9, 3], [41.8, 41.6, 2], [68.2, 27.7, 2], [306.2, 436.0, 4], [422.6, 601.9, 2], [558.8, 794.4, 2]], "BEB_cross_section_Å²": {"8 eV": 0.851, "10 eV": 1.8, "12 eV": 2.76, "15 eV": 4.21, "20 eV": 7.05, "30 eV": 11.0, "50 eV": 14.1, "70 eV": 14.8, "100 eV": 14.3, "200 eV": 11.3, "500 eV": 6.68, "1000 eV": 4.06}, "its_peak": {"eV": 72, "Å²": 14.8}, "BEB_rate_coefficient_for_Maxwellian_electrons_m³_per_s": {"kT = 2 eV": {"value": 2.1e-15, "with_the_methods'_highest_and_lowest_ionisation_energies": [2e-15, 2.2e-15]}, "kT = 3 eV": {"value": 8.6e-15, "with_the_methods'_highest_and_lowest_ionisation_energies": [8.3e-15, 8.9e-15]}, "kT = 5 eV": {"value": 3.4e-14, "with_the_methods'_highest_and_lowest_ionisation_energies": [3.3e-14, 3.4e-14]}, "kT = 10 eV": {"value": 1.3e-13, "with_the_methods'_highest_and_lowest_ionisation_energies": [1.2e-13, 1.3e-13]}}, "on_G₀W₀'s_levels": {"G₀W₀_levels_[binding_eV,kinetic_eV,electrons,make-up]": [[5.8, 20.3, 1, "51% Zr 5s, 38% Zr 4d"], [6.0, 23.6, 1, "54% Zr 4d, 43% Zr 5s"], [8.8, 40.3, 2, "64% N 2p"], [11.2, 49.2, 2, "36% N 2p, 26% O 2p"], [11.9, 55.0, 3, "80% O 2p"], [12.1, 52.5, 1, "64% O 2p"], [13.4, 34.2, 2, "51% C 2p, 32% H 1s"], [14.1, 28.2, 2, "59% C 2p, 38% H 1s"], [15.3, 38.0, 2, "44% C 2p, 26% N 2p"], [15.7, 26.4, 2, "52% C 2p, 25% H 1s"], [15.8, 35.2, 2, "41% C 2p, 23% H 1s"], [16.5, 48.3, 2, "49% O 2p"], [20.1, 41.4, 2, "32% H 1s, 23% C 2p"], [23.1, 38.0, 2, "47% C 2s, 31% H 1s"], [27.3, 48.2, 2, "39% N 2s, 27% C 2s"], [29.5, 74.3, 2, "69% O 2s"], [36.4, 41.0, 5, "97% Zr 4p"], [36.8, 40.7, 1, "91% Zr 4p"], [60.3, 27.8, 2, "98% Zr 4s", "DFT's"], [280.3, 435.5, 4, "99% C 1s", "DFT's"], [391.7, 601.4, 2, "100% N 1s", "DFT's"], [522.5, 793.8, 2, "100% O 1s", "DFT's"]], "BEB_cross_section_Å²": {"8 eV": 1.24, "10 eV": 2.44, "12 eV": 3.59, "15 eV": 5.56, "20 eV": 8.96, "30 eV": 13.4, "50 eV": 16.7, "70 eV": 17.2, "100 eV": 16.5, "200 eV": 12.9, "500 eV": 7.54, "1000 eV": 4.56}, "its_peak": {"eV": 68, "Å²": 17.2}, "BEB_rate_coefficient_for_Maxwellian_electrons_m³_per_s": {"kT = 2 eV": 2.9e-15, "kT = 3 eV": 1.2e-14, "kT = 5 eV": 4.4e-14, "kT = 10 eV": 1.6e-13}, "agreement": "Its first level, at 5.79 eV, is 2% below ωB97M-V's vertical ionisation energy without its spin–orbit shift. Its peak is 17% above that on Hartree–Fock's levels, and its rate at kT = 3 eV is 34% above theirs."}, "in_ωB97M-V": {"dipole_moment_D": 1.83, "mean_polarisability_Å³": 18.0}, "atoms_in_ωB97X-D3(BJ)_Å": "Zr 0.000 0.000 0.000; C -0.412 0.386 -2.782; N 0.681 0.028 -1.888; C 1.927 -0.205 -2.581; H -0.627 -0.410 -3.506; H -1.347 0.557 -2.217; H -0.205 1.315 -3.329; H 2.708 -0.473 -1.866; H 2.256 0.692 -3.125; H 1.834 -1.022 -3.309; O 0.994 -0.416 1.591; H 1.771 -0.660 2.088", "notes_on_the_results": {"doubts": ["The methods disagree on the spin of Zr(NMe2)(OH): the triplet is lower in PBE0-D3(BJ) and r²SCAN-D4, by up to 0.05 eV. The relaxed Zr(NMe2)(OH) is taken as the singlet in every method.", "In ωB97M-V, Zr(NMe2)(OH) is a mixture of spins (⟨S²⟩ is 0.56, against 0.00 for a pure singlet), and no energy is corrected for that."]}, "run_times": ["ωB97X-D3(BJ) relaxations of a neutral species, with its vibrations, and its single points in four functionals and with spin–orbit coupling, and its ions at that structure, its Hartree–Fock orbitals and its dipole in small fields, in PySCF (12 atoms): 1,527 s on 8 vCPUs (Intel Xeon).", "ωB97X-D3(BJ) single points of a neutral and its cation, with the neutral's Hartree–Fock orbitals and G0W0 levels, in PySCF (12 atoms): 213 s on 4 vCPUs (Intel Xeon)."]}